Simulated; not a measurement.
{"fragment": "Rh(Me-amd)(CO)", "formula": "RhC5H9N2O", "abbreviations": {"Me-amd": "N,N'-dimethylacetamidinate, C4H9N2"}, "face": "RhAl(110)", "about": "Part of a network of reactions for the thermal atomic layer deposition of RhAl on itself. The slab was cut from the crystal at rev-vdW-DF2's lattice (a = 2.990 Å), and is 6.4 Å thick, with its lowest 50% of atoms held and Al and Rh outermost. In rev-vdW-DF2 it had the lowest surface energy of 8 endings of 5 low-index faces that aren't polar, each in its smallest cell, at chemical potentials midway between those of the film's equilibria with its two neighbouring solids. In rev-vdW-DF2's tests of this slab with Cl, CO and an adatom, a finer k-mesh than the energies' moved an energy of adsorption by up to 0.04 eV (2.3%), a wider cell (where the site was the same) by 0.009 eV (0.5%), and more held layers by 0.06 eV (3.7%), where the percentages are of those energies' mean size.", "method": "Plane-wave PAW DFT. rev-vdW-DF2 made the structures and vibrations, from starts that learned potentials proposed, and r²SCAN+rVV10, optB88-vdW and RPBE are single points on those structures. optB88-vdW is close kin to rev-vdW-DF2, so their agreement shows little, and RPBE has no dispersion, so it binds large fragments too weakly. A star marks what is adsorbed. Each fragment is alone in its cell on a clean face, where a film that grows is crowded and rough. Energies are electronic, with no zero-point energy unless they say so. The slab is Al32Rh32, with its lowest 32 atoms held, in a cell of 1.01 nm² by 25 Å, with a dipole correction. Its k-mesh is 2×2 shifted for structures and 3×3 for energies, which are extrapolated from a Gaussian smearing of 0.2 eV. Each energy had a search for lower electronic states. rev-vdW-DF2's also tested for a magnet, and the other methods have spin only where it found one. Free molecules and solids were relaxed in rev-vdW-DF2 too, in cells and meshes of their own, and each method has one cutoff for them and the slab. Atoms count as bonded within 1.22 times the sum of their covalent radii plus 0.1 Å, and hollows of different stacking aren't told apart. Wavenumbers are with the slab held still, so by the reduced mass the stretch of a bond to one of its atoms is too low, by up to about half where that atom is much the lighter.", "search": "The learned potential PET-MAD relaxed 112 starts, which were made by docking it at random sites. It then tried 96 changes to the lowest. Another learned potential relaxed 144 more starts. DFT relaxed 5 of the proposed structures.", "known_errors": ["Against 9 binding energies of H, O and small molecules on Ru, Rh and Ir, derived from measurements, the mean absolute error was 0.33 eV (29% of the mean size) in rev-vdW-DF2, 0.49 (43%) in r²SCAN+rVV10, 0.33 (29%) in optB88-vdW and 0.29 (25%) in RPBE. In rev-vdW-DF2, all of them were too strong. RPBE's error is mostly that of NH₃ and two alkanes, which it binds too weakly or not at all. In rev-vdW-DF2, 7 differences between them of over 0.2 eV (0.61 on average) were 25% off, and 100% had the right sign. So rev-vdW-DF2 missed our pass mark (0.2 eV and 25%, with differences under 50% off and 85% right in sign). Trends between faces are barely tested. No measured case had a halogen, a precursor or a large ligand, or was on Mo or a compound.", "In all 26 whole reactions that were checked against tabulated enthalpies (of metal halides, carbonyls and RuO₄), all four methods put the way from the gaseous precursor to the film too far uphill, by a mean 1.6 to 1.9 eV a molecule (47% to 57% of the mean size). Their spread doesn't show this error, and how it's shared among the steps is unknown.", "A random 75 early fragments were searched again, about three times as hard and from another seed. In rev-vdW-DF2 that found a state over 0.1 eV lower (3% of a mean formation energy) in 6 of them, by at most 0.8 eV. The larger ones among them had had about 50 to 65 starts on PET-MAD, where later ones have 112."], "first_starts_that_became_something_else_on_PET-MAD": {"Rh(CO)* + Me-amd*": 1}, "formation_energy_eV": {"reaction": "Rh(solid) + 5 CH4(g) + 2 NH3(g) + H2O(g) → Rh(Me-amd)(CO)* + 9.5 H2(g)", "rev-vdW-DF2": 4.53, "r²SCAN+rVV10": 5.15, "optB88-vdW": 4.31, "RPBE": 6.92, "range": "2.61 eV, 50% of their mean size (0.84 eV without RPBE)", "signs": "agree"}, "in_rev-vdW-DF2": {"bonded": "Rh to 2 Al and 2 Rh; N to 1 Rh (×2); C to 1 Rh", "bonds_to_the_slab_Å": {"Rh1–Al(s)": [2.36, 2.4], "Rh1–Rh(s)": [2.73, 2.89], "N6–Rh(s)": [2.16], "N12–Rh(s)": [2.27], "C17–Rh(s)": [2.12]}, "own_bonds_Å": {"C2–N6": 1.48, "N6–C7": 1.32, "C7–C8": 1.51, "Rh1–N12": 2.13, "C7–N12": 1.39, "N12–C13": 1.48, "Rh1–C17": 1.93, "C17–O18": 1.18}, "bader_charge_e": -1.29, "bader_charges_e": {"Rh1": -0.59, "C2": 0.3, "N6": -1.08, "C7": 0.95, "C8": 0.02, "N12": -1.03, "C13": 0.3, "C17": 0.8, "O18": -1.12}, "work_function_eV": {"clean": 5.05, "with_it": 4.08}, "d_band_centre_of_the_bonded_atoms_when_clean_eV": -1.61, "largest_move_of_a_slab_atom_Å": 0.16, "wavenumbers_cm-1": "40 49 82 92 100 131 141 158 175 191 204 218 238 264 290 309 360 390 428 449 456 507 541 610 793 944 996 1005 1071 1083 1092 1100 1126 1276 1351 1369 1395 1408 1421 1433 1440 1454 1461 1499 1801 2887 2904 2955 2960 2970 2987 3009 3010 3098", "poses_and_their_eV_above_it_on_the_structures_mesh": [["Rh to 2 Al and 2 Rh; N to 1 Rh (×2); C to 1 Rh", 0.0], ["Rh to 2 Al and 2 Rh; N to 1 Rh; N to 1 Al", 0.08], ["Rh to 2 Al and 2 Rh; N to 1 Rh; N to 1 Al; C to 1 Rh", 0.09], ["Rh to 2 Al and 2 Rh; N to 1 Al and 1 Rh; C to 1 Rh", 0.25], ["Rh to 2 Al and 2 Rh; N to 1 Al and 1 Rh; C to 1 Rh", 0.42]], "structure_Å": "Rh1 0.00 0.00 1.69; C2 0.30 4.52 2.86; H3 -0.44 5.23 3.26; H4 0.96 5.08 2.19; H5 0.92 4.13 3.69; N6 -0.34 3.43 2.10; C7 -1.01 2.52 2.78; C8 -1.29 2.69 4.26; H9 -2.37 2.82 4.42; H10 -0.98 1.80 4.82; H11 -0.79 3.56 4.68; N12 -1.54 1.39 2.18; C13 -2.59 0.68 2.95; H14 -3.48 1.32 3.09; H15 -2.90 -0.20 2.38; H16 -2.24 0.34 3.94; C17 1.46 -1.20 2.05; O18 2.02 -1.73 2.95; Al(s) 0.83 1.28 -0.12; Al(s) -1.04 -1.26 -0.08; Rh(s) 1.67 -1.27 -0.06; Rh(s) -1.90 1.31 -0.06; Rh(s) -0.17 3.65 -0.05"}, "run_times": ["a search for a fragment's poses with the learned potential PET-MAD (82 atoms): 458 s on 16 vCPUs (AMD EPYC).", "relaxations with a learned potential, and not DFT (82 atoms): 30 s on one shared H100.", "rev-vdW-DF2 relaxation of a slab, 6 runs (64 to 82 atoms): 21 to 413 s each on 16 vCPUs (AMD EPYC, Intel Xeon).", "rev-vdW-DF2 single point on a slab, with a search for lower electronic states, 4 runs (64 to 82 atoms): 12 to 665 s each on 16 vCPUs (AMD EPYC, Intel Xeon).", "r²SCAN+rVV10 single point on a slab, with a search for lower electronic states, 2 runs (64 to 82 atoms): 72 to 125 s each on 16 vCPUs (AMD EPYC).", "optB88-vdW single point on a slab, with a search for lower electronic states, 2 runs (64 to 82 atoms): 21 to 59 s each on 16 vCPUs (AMD EPYC, Intel Xeon).", "RPBE single point on a slab, with a search for lower electronic states, 2 runs (64 to 82 atoms): 18 to 30 s each on 16 vCPUs (AMD EPYC).", "rev-vdW-DF2 force constants of an adsorbate by finite differences in the DFT code, 3 runs (82 atoms): 395 to 530 s each on 16 vCPUs (AMD EPYC, Intel Xeon)."]}